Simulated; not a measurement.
{"film": "amorphous Ga–Zn oxide (Ga:Zn = 1:1)", "defect": "one added H", "method": "Plane-wave PAW DFT in VASP 6.6.1, with the potentials In_d, Ga_d_GW, Zn, O and H, at 450 eV, in a periodic amorphous cell of about 72 metal atoms, made self-consistent at the one k-point (¼, ¼, ¼). Each run begins with a rough one in PBEsol, which in a charged cell gives a BRMIX warning, as it starts from neutral atoms. Every run is a single point at a structure that r²SCAN relaxed in our DFT code, in a cell that a learned potential had quenched. A defect's structure is a minimum from a search about one site. It needn't be the lowest there, nor its charge the stable one. The cell has one defect for about 100 O, and a uniform background cancels any charge. Its O are matched to the perfect film's by the least movement, which also names any vacant site, and a distance from the defect is from the nearest of that site and its H. r²SCAN and LAK are meta-GGAs, and HSE06 is a screened hybrid. A shift is a core electron's binding energy, as XPS sees it, less its element's mean in the perfect cell. An initial-state shift has no hole, and is that of the depth of r²SCAN's 1s level, for the metals too. A shift with the hole comes from the cost in total energy of taking an electron from one atom's O 1s, In 3d, Ga 2p or Zn 2p shell and out of the cell, while the valence electrons relax, without spin, and the atoms and the other core electrons are held. That cost less the 1s level's depth is set against its mean over eight O, or two atoms of that metal, drawn at random from the perfect cell, and the difference is added to the initial-state shift. A defect's cell is aligned with the perfect one on the levels of the half of the atoms that lie furthest from the defect. The atoms described are any hydroxyl's O, the nearest metal to any H on metal and, where electrons are trapped, the nearby metal or pair of metals whose spheres gain most s electrons in r²SCAN. Beside an H, those must also match the metals that hold the electrons in our DFT code. If that leaves no O or no metal, the most changed one is added, which is that within 4 Å whose 1s level the defect moves most, up or down. In, Ga and Zn count as bonded to O within 2.65, 2.35 and 2.5 Å, and to H within 2.45, 2.2 and 2.25, and H to O within 1.3.", "film's_making": "The film is modelled by 8 cubic, periodic and stoichiometric cells of 162 atoms, with no surface and no hydrogen of their own. A learned potential cooled each from a melt, at 10 K/ps from 1,900 to 700 K, at no pressure. r²SCAN relaxed the cells to zero pressure, though a cube keeps a shear stress of about 1 GPa, and aged them: it put a vacancy (neutral, and +2) or a proton at each O, or a hydride beside each metal atom, relaxed, undid that and relaxed again, and kept any form that was over 0.04 eV lower with no O–O or metal–metal bond. A wider search can still find lower ones. A sputtered or ALD film isn't made so, and its structure may differ.", "known_errors": "An initial-state shift can have the wrong sign beside a defect: in our first 450 or so defects, r²SCAN's hole added 0.4 to 1.0 eV at a hydroxyl, and took 0.3 to 1.0 eV from a metal with trapped electrons, 0.2 ± 0.1 from a hydride's metal and 0.1 ± 0.2 from an O beside a vacancy. Beside a charged defect that was alone, with no free carriers, the shifts would be roughly 0.2 eV higher for each positive charge and lower for each negative one, which can be 100% of them, and that isn't added. The few drawn atoms leave the zero of the shifts with a hole unsure by about 0.04 eV, or 8% of a shift of 0.5 eV. In five defects' cells, a cutoff of 600 eV or four k-points moved r²SCAN's shifts by at most 0.01 eV, or 2% of their mean size. Between gases, such shifts were within about 5% of those of PySCF with all electrons, though each metal had only two or three gases. No larger cell was tried, and no second code has repeated a film.", "lab_check": "Against hydroxyls' measured O 1s shifts in eight crystalline hydroxides and oxyhydroxides, r²SCAN's were 14% (0.16 eV) off on average, mostly too small, which passes our bar of 25%. LAK's and HSE06's were 12% off. In amorphous InGaZnO₄, ZnGa₂O₄ and ZnAl₂O₄, seven separations of O 1s from a metal's line, less the same in that metal's own oxide, were 92% (0.23 eV) off in r²SCAN, which misses that bar, though the sources themselves scatter by 0.1 to 0.3 eV. The shifts of metal–metal bonds in GaSe and InSe had the right sign and were 33% too small, but are too few for a test. No shift at a vacancy or a hydride was checked.", "series": "XPS shifts: added H atoms in amorphous Ga–Zn oxide (Ga:Zn = 1:1)", "cell": {"name": "cell 6, site 87", "atoms_with_no_defect": "Ga36 Zn36 O90", "side_Å": 12.66, "film's_density_g/cm³": 5.17}, "charge": "−1", "hydrogen_is": "H on metal", "atoms_within_4_Å_of_the_defect_or_described_below,_by_their_numbers_in_this_cell,_xyz_in_Å": "H 162: 0.00 0.00 0.00; Zn 49: -0.73 1.31 0.46; Zn 62: -1.14 -1.15 1.16; O 77: 0.34 -0.74 2.45; O 87: -1.62 -1.95 -0.58; O 159: 2.49 0.86 -0.77; O 161: -2.52 0.47 1.17; O 146: -0.83 2.53 -1.11; Zn 50: -0.84 1.28 -2.79; Ga 20: 2.15 -0.80 2.26; O 75: -0.94 2.56 1.96; O 126: 1.18 -2.93 -1.15; O 160: 0.74 0.23 -3.39; Zn 65: 1.25 -1.82 -2.72; Ga 31: 3.39 -0.74 -0.73; O 109: 3.04 -1.72 0.87; O 96: 1.42 3.25 0.67; Ga 27: 2.90 2.10 0.57; O 119: 2.93 0.87 1.99; Zn 48: -0.63 -3.54 -0.90; Zn 54: 2.33 1.16 -2.71; O 82: -2.46 0.23 -2.85; Ga 12: 0.66 3.61 -0.99; Zn 53: -2.17 1.49 2.93; Ga 5: -3.34 -1.84 -1.06; O 153: -2.00 -2.50 2.37", "about_this_form": ["This form came from a search for H on metal, which usually isn't the lowest at this charge: in r²SCAN a hydroxyl beside a metal–metal bond is often lower."], "atoms": [{"line": "O 1s of atom 153", "is": "the most changed O within 4 Å", "neighbours_(and_how_many_O_each_metal_has)": "Ga at 1.81 Å (4 O), Zn at 1.98 Å (4 O), Zn at 2.01 Å (4 O)", "from_the_defect_Å": 3.98, "in_the_perfect_film": "Ga at 1.82 Å (4 O), Zn at 1.92 Å (4 O), Zn at 2.00 Å (4 O)", "moved_from_there_Å": 0.15, "initial-state_shift_in_r²SCAN_eV": -0.47, "of_which_the_change_from_the_perfect_film_eV": -0.37, "shift_with_the_hole_eV": {"r²SCAN": -0.55, "LAK": -0.55, "HSE06": -0.59}}, {"line": "Zn 2p of atom 49", "is": "the nearest metal to an H on metal", "neighbours": "O at 1.96, 1.99 and 2.10 Å; H at 1.57 Å; nearest metal Zn at 2.59 Å", "from_the_defect_Å": 1.57, "in_the_perfect_film": "O at 1.92, 1.96, 2.00 and 2.09 Å; nearest metal Zn at 2.78 Å", "moved_from_there_Å": 0.18, "initial-state_shift_in_r²SCAN_eV": 0.34, "of_which_the_change_from_the_perfect_film_eV": 0.28, "shift_with_the_hole_eV": {"r²SCAN": -0.09, "LAK": -0.13, "HSE06": -0.18}}], "other_atoms_within_4_Å": {"columns": "the atom (and its neighbours), its distance from the defect in Å, its initial-state shift in r²SCAN, and the change in that from the perfect film, in eV", "rows": ["Zn 62 (4 O and 1 H, was 4 O) 1.99 -0.24 0.08", "O 77 (GaZn2) 2.58 -0.54 -0.17", "O 87 (GaZn2) 2.60 -0.46 -0.18", "O 159 (Ga2Zn) 2.74 -0.26 -0.04", "O 161 (GaZn3) 2.82 -0.23 -0.24", "O 146 (GaZn3) 2.89 0.35 -0.30", "Zn 50 (4 O) 3.19 -0.20 -0.02", "Ga 20 (4 O) 3.22 0.11 0.08", "O 75 (GaZn2) 3.35 -0.37 -0.01", "O 126 (GaZn2) 3.36 -0.32 0.07", "O 160 (GaZn3) 3.48 0.14 -0.03", "Zn 65 (4 O) 3.50 -0.01 0.08", "Ga 31 (4 O) 3.55 -0.05 0.10", "O 109 (Ga3) 3.60 0.75 0.10", "O 96 (Ga3) 3.61 0.55 -0.01", "Ga 27 (5 O) 3.63 0.14 0.08", "O 119 (Ga3) 3.64 0.08 0.06", "Zn 48 (4 O) 3.70 -0.29 0.01", "Zn 54 (4 O) 3.76 0.12 -0.05", "O 82 (GaZn2) 3.77 -0.37 -0.03", "Ga 12 (4 O) 3.80 0.60 -0.09", "Zn 53 (4 O) 3.94 -0.20 -0.23", "Ga 5 (4 O) 3.96 -0.12 -0.01"]}, "initial-state_shifts_in_r²SCAN_of_the_cell's_90_O": {"mean_change_from_the_perfect_film_of_the_13_within_4_Å_eV": -0.09, "greatest_eV": {"here": 1.02, "at_the_same_sites_in_the_perfect_film": 1.06}, "number_over_+0.8_eV": {"here": 2, "at_the_same_sites_in_the_perfect_film": 1}}, "rough_addition_to_the_shifts_beside_the_defect_if_it_were_alone,_with_no_background_or_free_carriers,_as_a_point_charge_in_the_film's_calculated_static_permittivity_eV": -0.24, "mean_seconds_for_one_hole_on_16_vCPUs,_with_the_last_two_starting_from_r²SCAN's_orbitals": {"the start in PBEsol": 228, "r²SCAN": 306, "LAK": 315, "HSE06": 2545}, "run_times": ["r²SCAN ground state, with core levels and field gradients, in VASP, 2 runs (162 to 163 atoms): 487 to 529 s each on 16 vCPUs (AMD EPYC, Intel Xeon).", "single points with a core hole in r²SCAN, then LAK, then HSE06, in VASP, 2 runs (163 atoms): 3,390 to 3,401 s each on 16 vCPUs (AMD EPYC).", "LAK ground state, with core levels and field gradients, in VASP (163 atoms): 629 s on 16 vCPUs (Intel Xeon).", "HSE06 ground state, with core levels and field gradients, in VASP (163 atoms): 3,177 s on 16 vCPUs (AMD EPYC)."]}